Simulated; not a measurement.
{"formula": "InSb", "space_group": "P6_3mc", "property": "point defect", "of": {"defect": "Sb vacancy"}, "method": {"name": "HSE06 supercell at one k-point, with the atoms held where r²SCAN+rVV10 left them after a search in PBEsol, and corrected for its size", "program": "VASP 6.6.1, with our DFT code for the band gap and the permittivities, and pydefect 0.10.1 for the correction", "known_error": "Seven anion vacancies' levels were 0.5 eV from measured ones on average."}, "notes": ["A shallow level's depth isn't the hybrid's own, since the model takes its mass and permittivity from the study in r²SCAN.", "The remaining notes are on the crystal's structure and ground state.", "A real form can lie above another if it is made at high pressure or temperature. DFT can also misrank two forms, as r²SCAN puts rutile above anatase, and hcp Co above bcc.", "With spin–orbit coupling a gap in r²SCAN+rVV10 is usually too narrow, so it needn't be nearer the real one than the gap without."], "caution": "Some of these results are doubtful; see the notes after them.", "structure": {"cell": {"a": 4.597, "c": 7.575}, "sites": [["In", "2b", "1/3", "2/3", 0], ["Sb", "2b", "1/3", "2/3", 0.3737]], "relaxed_in": "r²SCAN+rVV10", "starting_structure": "a calculated one from the Materials Project"}, "values": {"host_band_gap_eV": 0.37, "stable_charges": [1, 0], "transition_levels": [{"charges": "+1/0", "above_valence_band_eV": 0.37, "below_conduction_band_eV": 0.0, "kind": "shallow donor"}]}, "ground_state": {"method": "r²SCAN+rVV10", "program": "our DFT code", "energy_above_hull_meV_per_atom": 9, "magnetic_order": "none"}, "notes_on_the_results": {"notes": ["Charges from +3 to −3 were calculated, in a supercell of 48 atoms whose images lie 11.9 Å apart. There, at one mean-value k-point, away from Γ, VASP relaxed 22 defect structures with PBEsol, and then, with r²SCAN+rVV10, the best at each charge that the defect held. A relaxation stops, often at its first step in the second functional, once it is predicted to gain under 4 meV more in the first or 8 meV in the second, and that gain is counted. One that runs out of steps may have up to 50 meV left. The size correction (after Kumagai and Oba) uses a static permittivity of 14.0 to 15.3 by axis, from our DFT code's perturbation theory with r²SCAN. That functional gives this crystal a direct gap of only 0.14 eV, so the permittivity is a rough one, from a coarse k-mesh that avoids the points of high symmetry.", "VASP then ran HSE06 on five of the defect's structures and on the perfect cell, with the atoms held. Those are the states that were stable in r²SCAN or might become so, and the hybrid hasn't tested any other charge. The valence-band top is the perfect cell's highest level, moved by r²SCAN's step from its k-point to the true top, and the gap of 0.4 eV is HSE06's by our DFT code. Spin–orbit coupling is left out, and may narrow that gap by up to a few tenths of an eV.", "As the Fermi level rises through the gap, the defect's charge goes from +1 to 0. (+1/0) is shallow: no deeper state of its electron was found, and a hydrogen-like model with a calculated band mass of 0.047 free-electron masses binds it by under 0.01 eV. No negative state was found to be stable in the gap (though the crossing (+1/−1) lies only 0.08 eV inside the conduction band).", "Counting from the valence-band top, the study from r²SCAN+rVV10's energies, in the same gap, has (+1/−1) at 0.20 eV.", "At a charge of +1, its 4 nearest In (at first 2.82 Å away) move by up to 0.5 Å outwards and 0.7 Å inwards.", "With so narrow a gap in r²SCAN the bands are far from parabolic, so the band mass is rough, and so is a shallow level's depth.", "The remaining notes are on the crystal's structure and ground state.", "The crystal lies 9 meV per atom above another structure of this formula, a measured one (COD 9008853) in space group F-43m.", "In r²SCAN+rVV10, a gap as narrow as this crystal's is often half the real one, or less."]}, "run_times": {"this_property": ["Our DFT code, r²SCAN single point, 2 runs (4 atoms): 12 s (75 k-points) and 14 s (320 k-points) on 4 vCPUs (Intel Xeon).", "Our DFT code, r²SCAN single point with band energies, 3 runs (4 atoms, 196 k-points): from 5 s (bands at 4 k-points) to 25 s (bands at 90 k-points) on 4 vCPUs, summing to 43 s.", "Our DFT code, HSE06 single point (4 atoms, 144 k-points): 15 s on 16 vCPUs (AMD EPYC).", "Our DFT code, HSE06 single point with band energies, 2 runs (4 atoms, 144 k-points, bands at 3 k-points): 29 to 39 s each on 16 vCPUs.", "Our DFT code, r²SCAN DFPT permittivity and Born charges with their ground state (4 atoms, 75 k-points): 98 s on 4 vCPUs (AMD EPYC).", "Our DFT code, r²SCAN DFPT Γ-point phonons with their ground state (4 atoms, 75 k-points): 3.7 min on 4 vCPUs (AMD EPYC).", "pydefect, finite-size charge corrections, 29 runs: 2 to 3 s each on 4 vCPUs, summing to 67 s.", "Its runs, timed or not, include those on the perfect crystal, and the semilocal search for the defect's structures."]}}